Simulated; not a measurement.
{"formula": "Y6AgSi2S14", "space_group": "P1", "property": "refractive index and optical absorption", "method": {"name": "r²SCAN by independent particles, moved to HSE06's gap, without excitons, local fields, phonons or spin–orbit coupling", "program": "dft", "known_error": "We have no test on magnets, and in our tests on 54 other crystals with direct gaps over 1.2 eV, it missed the refractive index measured below the gap by 3% on average."}, "notes": ["The onsets share the error of HSE06's gap. We have no test on such magnets, and in our tests on 44 magnetic insulators of 3d metals HSE06 missed the measured gap by 0.7 eV on average.", "The remaining notes are on the crystal's structure and ground state.", "r²SCAN can choose the wrong magnetic order, or give one to a crystal that really has none."], "caution": "Some of these results are doubtful; see the notes after them.", "values": {"refractive_index_at_long_wavelengths": 2.86, "electronic_permittivity": 8.2, "refractive_index_at_589_nm": 2.7, "refractive_index_at_589_nm_by_polarisation": {"at 57° from b": 2.63, "at 43° from b": 2.76, "at 39° from c": 2.74}, "birefringence_at_long_wavelengths": 0.309, "birefringence_at_589_nm": 0.134, "abbe_number": null, "onset_of_direct_absorption_at_1_per_μm_eV": 0.8, "onset_above_band_gap_eV": 0.05, "onset_of_direct_absorption_at_10_per_μm_eV": 0.89, "direct_absorption_at_589_nm_per_μm": 12, "efficiency_of_an_ideal_solar_cell_0.5_μm_thick_by_direct_absorption_percent": 20.3}, "structure": {"cell": {"a": 5.661, "b": 9.808, "c": 9.915, "alpha": 60.73, "beta": 89.61, "gamma": 89.96}, "sites": [["Ag", "1a", 0, 0, 0], ["Y", "1a", 0.2219, 0.2331, 0.6389], ["Y", "1a", 0.224, 0.125, 0.23], ["Y", "1a", 0.2253, 0.6437, 0.1308], ["Y", "1a", 0.7217, 0.7694, 0.3637], ["Y", "1a", 0.7229, 0.8758, 0.7731], ["Y", "1a", 0.7258, 0.3546, 0.8724], ["Si", "1a", 0.1326, 0.6682, 0.6684], ["Si", "1a", 0.638, 0.3315, 0.3329], ["S", "1a", 0.0081, 0.3348, 0.331], ["S", "1a", 0.2379, 0.2541, 0.9099], ["S", "1a", 0.2402, 0.9118, 0.8369], ["S", "1a", 0.2552, 0.8296, 0.2689], ["S", "1a", 0.4871, 0.1053, 0.4746], ["S", "1a", 0.4869, 0.4801, 0.4108], ["S", "1a", 0.4907, 0.4133, 0.1084], ["S", "1a", 0.503, 0.6651, 0.6724], ["S", "1a", 0.7434, 0.1711, 0.7322], ["S", "1a", 0.7585, 0.0917, 0.1609], ["S", "1a", 0.7586, 0.7476, 0.0963], ["S", "1a", 0.9831, 0.587, 0.8928], ["S", "1a", 0.9835, 0.8942, 0.5266], ["S", "1a", 0.9842, 0.5216, 0.5878]], "relaxed_in": "r²SCAN", "starting_structure": "a guess, made by putting other elements into another crystal's structure, and relaxing or resizing it with learned potentials"}, "ground_state": {"method": "r²SCAN", "program": "dft", "energy_above_hull_meV_per_atom": 20, "magnetic_order": "antiferromagnetic"}, "notes_on_the_results": {"notes": ["Every transition is moved up by 0.49 eV, which makes the least direct gap 0.80 eV, as in HSE06. The band gap in HSE06 is 0.75 eV, and without phonons nothing is absorbed between the two.", "The transition across r²SCAN's least direct gap is forbidden or nearly so: its Kane energy 2|p|²/m is under 0.01 eV. No transition at that point up to 3.0 eV higher has a mean Kane energy of 1 eV. But absorption is strong just above that gap, so the transition across the least direct gap doesn't describe the edge.", "The polarisations' onsets lie close together: their spread, from where one reaches 1 per μm to where all do, is 0.01 eV.", "Up to 8 eV, the mean ε₂, smoothed by 0.1 eV, has peaks of 4.4 at 0.9 eV, 2.1 at 1.5 eV, 2.4 at 2.1 eV and 11 at 6.0 eV.", "Light of 589 nm lies above the direct gap, so the index there is the real part of a complex one, which we haven't tested and which can change fast with the wavelength. The mean index doesn't rise from 656 nm to 486, where it is 2.83 and 2.66, so it has no Abbe number.", "Sunlight (AM1.5G) offers 57.4 mA/cm² above the band gap of 0.75 eV, of which a film 500 nm thick on a mirror, with no reflection at its front, absorbs 47.1. With only the radiative loss of a perfect absorber with that gap, a film's efficiency would be 20.3%. That is as uncertain as the absorption near the edge.", "The shift exceeds the gap that it corrects, so the strength of the absorption near the edge is uncertain. Where that absorption is strong, the index is uncertain too, even at long wavelengths. In a magnet one shift for all transitions is crude, and those within an ion's own shell, which colour many such crystals, are missing.", "The remaining notes are on the crystal's structure and ground state.", "The crystal's relaxation began in space group P3 with 23 atoms in the primitive cell, and didn't keep that symmetry.", "In r²SCAN, a gap as narrow as this crystal's is often half the real one, or less."]}, "run_times": {"this_property": ["HSE06 single point with band energies, 2 runs (46 atoms, 6 k-points, spin-polarised): 2.3 min (bands at 7 k-points) and 2.6 min (bands at 10 k-points) on 32 vCPUs (AMD EPYC).", "PBEsol+U single point (46 atoms, 4 k-points, spin-polarised): 24 s on 4 vCPUs (AMD EPYC).", "HSE06 single point (46 atoms, 6 k-points, spin-polarised): 47 s on 32 vCPUs (AMD EPYC).", "r²SCAN single point with independent-particle optics (46 atoms, 48 k-points, 24-point k-mesh for the optics, 419 bands, k·p interpolation between the k-points, spin-polarised): 5.3 min on 16 vCPUs (AMD EPYC).", "r²SCAN single point with independent-particle optics (46 atoms, 48 k-points, 1 k-point for the optics, 115 empty bands, spin-polarised): 6.2 min on 16 vCPUs (AMD EPYC).", "Together these used 6.1 vCPU-hours."]}}